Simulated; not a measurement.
{"formula": "K3Al2(PO4)3", "space_group": "Pna2_1", "property": "spin–orbit splittings at the band edges", "method": {"name": "r²SCAN with spin–orbit coupling", "program": "dft", "known_error": "In our tests on 11 semiconductors with no atom heavier than tellurium, r²SCAN's split-off energies were typically 5% under the measured ones (in Carrier and Wei, arXiv:cond-mat/0403409), while its gaps are usually too narrow, and its spin splittings have had only one test against measurement (Sakano et al., arXiv:1205.3005)."}, "notes": ["The bands, and so the gap, were made self-consistent with spin–orbit coupling, with no atom moved.", "The remaining notes are on the crystal's structure and ground state.", "The gap in r²SCAN is typically 20 to 30% too narrow, by our tests."], "values": {"r²SCAN_gap_without_the_coupling_eV": 5.19, "r²SCAN_gap_with_the_coupling_eV": 5.19, "valence_top_at": "Γ", "conduction_bottom_at": "Γ", "valence_spin_splitting_meV": 0, "conduction_spin_splitting_meV": 0, "conduction_spin_splitting_coefficient_α_eV_Å": "under 0.05"}, "structure": {"cell": {"a": 8.653, "b": 16.926, "c": 8.468}, "sites": [["K", "4a", 0.0106, 0.0982, 0], ["K", "4a", 0.046, 0.856, 0.0261], ["K", "4a", 0.1763, 0.4914, 0.7239], ["Al", "4a", 0.13, 0.332, 0.1829], ["Al", "4a", 0.1501, 0.6607, 0.194], ["P", "4a", 0.1581, 0.2862, 0.8362], ["P", "4a", 0.2074, 0.6874, 0.8288], ["P", "4a", 0.2382, 0.9976, 0.7561], ["O", "4a", 0.0296, 0.294, 0.7095], ["O", "4a", 0.0395, 0.6614, 0.7933], ["O", "4a", 0.0785, 0.2936, 0.9993], ["O", "4a", 0.0883, 0.0297, 0.6912], ["O", "4a", 0.1278, 0.5599, 0.2254], ["O", "4a", 0.1753, 0.1326, 0.2599], ["O", "4a", 0.2099, 0.4248, 0.1535], ["O", "4a", 0.2161, 0.8454, 0.309], ["O", "4a", 0.2158, 0.1994, 0.8279], ["O", "4a", 0.2219, 0.6903, 0.011], ["O", "4a", 0.2261, 0.7743, 0.7732], ["O", "4a", 0.2349, 0.976, 0.929]], "relaxed_in": "r²SCAN", "starting_structure": "a measured one from the Crystallography Open Database"}, "ground_state": {"method": "r²SCAN", "program": "dft", "energy_above_hull_meV_per_atom": 0, "magnetic_order": "none"}, "notes_on_the_results": {"notes": ["Without the coupling, neither edge is a threefold level that lies clear of the other bands, so no split-off energy is given.", "Spins at the valence edge: the band's two branches lie within 1 meV of each other. At Γ the level is fourfold, or nearly, so no one linear coefficient describes it.", "Spins at the conduction edge: the band's two branches lie within 1 meV of each other. Near Γ they have no splitting that is linear in k, or one with a coefficient under 0.05 eV Å."]}, "run_times": {"this_property": ["r²SCAN+SOC single point with band energies (80 atoms, 8 k-points, with a search for the band edges over many further k-points): 12 min on 16 vCPUs (AMD EPYC)."]}}